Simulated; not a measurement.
{"formula": "Bi3O4Cl", "space_group": "P4/mmm", "property": "effective masses", "method": {"name": "r²SCAN without spin–orbit coupling or phonons, as the bare bands' conductivity masses, averaged over each edge's carriers at 300 K", "program": "The DFT code and BoltzTraP2 26.3.1", "known_error": "We have no test on bands as narrow as its holes', whose masses depend strongly on the functional, and whose real carriers often hop as small polarons, while in our tests the electrons' masses of 12 semiconductors were 8% off HSE06's."}, "notes": ["A carrier's mass is the harmonic mean over directions.", "The distance to the next band is the least at one k-point, among the states within 0.1 eV of the edge.", "Spin–orbit coupling on its heavy atoms can change the masses markedly.", "Values are capped at 50 mₑ. A heavier mass is only rough, and the interpolation's noise can make it far too light.", "The remaining notes are on the crystal's structure and ground state.", "The gap in r²SCAN is typically 20 to 30% too narrow, by our tests.", "With spin–orbit coupling a gap in r²SCAN is usually too narrow, so it needn't be nearer the real one than the gap without."], "structure": {"cell": {"a": 3.921, "c": 9.111}, "sites": [["Bi", "1a", 0, 0, 0], ["Bi", "2h", 0.5, 0.5, 0.2824], ["O", "4i", 0, 0.5, 0.1636], ["Cl", "1b", 0, 0, 0.5]], "relaxed_in": "r²SCAN", "starting_structure": "a calculated one from the Alexandria database"}, "values": {"electron_mass_mₑ": 0.32, "electron_masses_by_direction_mₑ": {"in the ab plane": 0.25, "along c": 0.71}, "electron_density_of_states_mass_mₑ": 0.35, "effective_density_of_conduction_states_at_300_K_per_cm3": 5.2e+18, "conduction_bottom_at": "Γ", "distance_to_the_next_conduction_band_eV": 2.16, "hole_mass_mₑ": 3.4, "hole_masses_by_direction_mₑ": {"in the ab plane": 2.3, "along c": "over 50"}, "hole_density_of_states_mass_mₑ": 8.8, "effective_density_of_valence_states_at_300_K_per_cm3": 6.6e+20, "valence_top_at": "R", "distance_to_the_next_valence_band_eV": 0.52}, "ground_state": {"method": "r²SCAN", "program": "dft", "energy_above_hull_meV_per_atom": 4, "magnetic_order": "none"}, "notes_on_the_results": {"notes": ["Holes, whose edge lies at R: 2.31 mₑ in the ab plane and 250 along c, with a harmonic mean of 3.45. Their density-of-states mass, with all bands and valleys, is 8.84 mₑ. At the edge's own wavevector, the next band lies 0.52 eV lower. Among the states within 0.1 eV of the edge, that vertical distance is no smaller."]}, "run_times": {"this_property": ["r²SCAN single point with band energies, 3 runs (8 atoms, 64 k-points): from 8 s (bands at 50 k-points) to 13 s (bands at 184 k-points) on 4 vCPUs (Intel Xeon), summing to 32 s.", "r²SCAN single point with band energies, 3 runs (8 atoms, 64 k-points): from 6 s (bands at 224 k-points) to 7 s (bands at 320 k-points) on 16 vCPUs (Intel Xeon), summing to 19 s.", "BoltzTraP2, band interpolation and Boltzmann transport (8 atoms, 2 bands, 485 irreducible k-points): 18 s on 4 vCPUs (AMD EPYC).", "Together these used 8.4 vCPU-minutes."]}}